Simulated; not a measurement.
{"formula": "NbFeRh14", "space_group": "P4/mmm", "property": "orbital make-up of the electronic states", "method": {"name": "r²SCAN, with Löwdin's projections of the states", "program": "our DFT code", "known_error": "In our tests on 61 crystals, our DFT code and VASP agreed within 0.05 eV on a centre and 1 point on a share nine times in ten, but another choice of orbitals often changes a share by 10 to 60% of itself, and typically moves a centre by 0.1 eV, or by 0.3 for an early metal's d and 0.7 for a metal's p."}, "notes": ["Our DFT code projects the states on free atoms' orbitals, made orthogonal by Löwdin's method, and our own script averages over energy, so counts and shares are approximate.", "A shell's centre is the mean energy of the middle 80% of its filled states, over all its element's atoms, and its marks are the means around their 10% and 90% points. Its count includes its share of the bonds, so a formally empty shell has one too.", "Energies are from the Fermi level, and states are counted down to −12 eV, or −17 for Nb 4d. A shell may have gaps between its marks, so its centre is a mean and needn't be a level. Weight in a distant band can pull a mark far out, and the centre too.", "Densities of states are of both spins, and are converged to about 5%, except beside narrow peaks and in dips. Those at the Fermi level are averaged over about 0.1 eV, so beside a steep edge they take in its tail.", "The rest of the states lies in shells that aren't named, such as most elements' outer s, or in no orbital, as between the atoms. Most metals' empty p shells aren't projected on, so their neighbours' counts and shares take in part of that weight.", "The remaining notes are on the crystal's structure and ground state.", "r²SCAN puts the magnetic metals Cr, Fe and Co too low in energy beside many of their compounds, so one that has been made can seem unstable, most of all where that element is among its competing phases.", "r²SCAN can give a metal moments that are too large, or that the real one lacks, and can choose the wrong order."], "structure": {"cell": {"a": 5.391, "c": 7.636}, "sites": [["Nb", "1a", 0, 0, 0], ["Fe", "1c", 0.5, 0.5, 0], ["Rh", "1b", 0, 0, 0.5], ["Rh", "1d", 0.5, 0.5, 0.5], ["Rh", "2e", 0, 0.5, 0.5], ["Rh", "2f", 0, 0.5, 0], ["Rh", "8r", 0.2511, 0.2511, 0.25]], "relaxed_in": "r²SCAN", "starting_structure": "a calculated one from the Alexandria database"}, "values": {"filled_shells": {"Nb 4d": {"electrons_per_atom": 4.0, "centre_eV": -3.35, "lower_mark_eV": -5.6, "upper_mark_eV": -0.8}, "Fe 3d": {"electrons_per_atom": 6.4, "centre_eV": -3.7, "lower_mark_eV": -5.4, "upper_mark_eV": -1.1}, "Rh 4d": {"electrons_per_atom": 8.2, "centre_eV": -3.03, "lower_mark_eV": -5.4, "upper_mark_eV": -0.7}}, "states_at_the_fermi_level_per_eV_per_atom": 1.08, "mean_states_per_eV_per_atom_in_ranges_from_the_fermi_level": {"−1.5 to 0 eV": 1.27, "−0.3 to 0 eV": 1.04, "0 to 0.3 eV": 1.13, "0 to 1.5 eV": 0.98}, "shares_at_the_fermi_level_percent": {"Rh 4d": 89, "Fe 3d": 3, "Nb 4d": 2, "the rest": 5}, "states_at_the_fermi_level_per_eV_per_atom_of_its_element": {"Nb 4d": 0.43, "Fe 3d": 0.52, "Rh 4d": 1.1}}, "ground_state": {"method": "r²SCAN", "program": "our DFT code", "energy_above_hull_meV_per_atom": 31, "magnetic_order": "antiferromagnetic"}, "notes_on_the_results": {"notes": ["Within 1.5 eV of the Fermi level the density of states, per eV and atom and averaged over about 0.1 eV, is highest (1.63) at −1.40 eV. Within 1.5 eV of the Fermi level it is lowest (0.54) at the upper end of that range."]}, "run_times": {"this_property": ["Our DFT code, r²SCAN single point with density of states (32 atoms, 5×5×5 k-mesh, 9×9×9 k-mesh for the density of states, spin-polarised): 2.8 min on 16 vCPUs (Intel Xeon)."]}}